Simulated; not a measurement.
{"formula": "Ga7AlAs8", "space_group": "F-43m", "property": "a dopant's or impurity's charge states, levels and formation energy", "of": {"defect": "Au on Al's site"}, "series": ["Guests on Al's site in Ga7AlAs8 (F-43m)", "Au on Al's site in different crystals"], "results": {"r²SCAN": {"method": {"name": "r²SCAN supercell at one k-point, searched from several starting structures in PBEsol, corrected for its size, and set against HSE06's band edges, with the energies of the states that are stable or nearly so from a larger supercell of 128 atoms at four k-points", "program": "VASP 6.6.1 for the supercells and the alignment of the band edges, and our DFT code for the host's permittivities, gap in HSE06 and competing phases, with our own scripts for the search, the relaxations and the size correction", "known_error": "As it's run here, against 33 measured levels of 4d and 5d metals on a site (21 in Si or Ge), this method was 0.18 eV off on average, or 14% of the gap (35% at worst), and mostly too high, where guessing mid-gap is 26% off. Any that it didn't find in the gap (5) count as at its edge. That passed our mark. The tests of the method as it's run here weren't blind: the calculation, and our rules for which values count, were refined after results on those cases had been seen, though nothing was fitted to them. Formation energies were checked only for 8 interstitial 3d metals in Si, and were 0.43 eV (16%) from measured ones on average, and mostly too low.", "formation_energies": "They are VASP's, all raised by 0.03 eV, which is our DFT code's difference from it on single points at a charge of −1, each with its own elements. That is because VASP's PAW files here are lighter."}, "values": {"host_band_gap_in_HSE06_eV": 1.48, "stable_charges": [0, -1, -2], "further_charges_may_be_stable": true, "transition_levels": [{"charges": "0/-1", "above_valence_band_eV": null, "below_conduction_band_eV": null}, {"charges": "-1/-2", "above_valence_band_eV": 0.94, "below_conduction_band_eV": 0.54}], "formation_energy_with_fermi_level_at_valence_band_top_eV": {"0": null, "-1": 2.05, "-2": 3.0}, "formation_energy_with_fermi_level_in_mid_gap_eV": 1.31, "growth_for_these_energies": {"favours_the_defect": "most", "chemical_potentials_from_elements_at_0_K_eV": {"Au": 0.0, "Al": -1.17}, "in_equilibrium_with": ["elemental Au", "solid Au₂As₃ (structure by analogy)", "solid AlAs from the Materials Project"]}, "unpaired_electrons": {"0": 2, "-1": 1, "-2": 0}, "capture_of_a_carrier": {"check_of_the_relaxation_energy": {"method": "r²SCAN in VASP, on its own structures, corrected for each cell's size", "in_the_first_supercell_at_one_k_point_eV": 0.1, "in_128_atoms_with_four_k_points_eV": 0.07, "note": "With those four the defect's level is a partly filled band, which can hide a real Jahn–Teller distortion, so that cell's value may itself be too low."}, "charge_before": -2, "captures": "hole", "zero_phonon_line_eV": 0.94, "relaxation_energy_eV": 0.1, "mean_phonon_energy_meV": null, "huang_rhys_factor": null, "classical_barrier_to_nonradiative_capture_eV": null, "emission_peak_if_radiative_eV": 0.84, "emission_width_at_300_K_eV": 0.17}}, "bader_charges": {"method": "Bader's partition of r²SCAN's density in our DFT code, on VASP's structures and spins, in units of e. They are usually much smaller than formal charges.", "by_the_cell's_charge": {"0": {"guest": -0.24, "atom_that_it_replaces": 2.1, "nearest_neighbours": [{"element": "As", "count": 4, "mean_charge": -0.53, "in_the_perfect_crystal": -1.11}]}, "−1": {"guest": -0.28, "atom_that_it_replaces": 2.1, "nearest_neighbours": [{"element": "As", "count": 4, "mean_charge": -0.57, "in_the_perfect_crystal": -1.11}]}, "−2": {"guest": -0.33, "atom_that_it_replaces": 2.1, "nearest_neighbours": [{"element": "As", "count": 4, "mean_charge": -0.61, "in_the_perfect_crystal": -1.11}]}}}, "second_code": {"method": "Our DFT code repeated the stable states in r²SCAN as single points on VASP's structures and spins, with its own PAW files and its own energies of the elements. It then searched each for a lower electronic state, with the spin free and the atoms held. The structures, the band edges, any change in a larger supercell and any hydrogen-like estimate are taken from the first calculation, so those aren't checked.", "levels_above_valence_band": {"(−1/−2)": {"VASP_eV": 0.94, "dft_eV": 0.94, "difference_as_percent_of_the_gap": 0.1}}, "formation_energy_from_the_elements_in_mid_gap": {"VASP_eV": 2.46, "dft_eV": 2.48, "difference_as_percent": 1.1}, "search_by_charge": {"0": "It found no state more than 0.05 eV lower.", "−1": "It found no state more than 0.05 eV lower.", "−2": "It found no state more than 0.05 eV lower."}}}, "HSE06": {"method": {"name": "HSE06 supercell at one k-point, with the atoms relaxed from where r²SCAN left them after a search in PBEsol, and corrected for its size, with r²SCAN's changes of energy in a larger supercell of 128 atoms at four k-points", "program": "Our DFT code, after the semilocal runs in VASP 6.6.1, with our own scripts for the search, the relaxations and the size correction", "known_error": "As it's run here, against 33 measured levels of 4d and 5d metals on a site (21 in Si or Ge), this method was 0.12 eV off on average, or 10% of the gap (32% at worst), and mostly too high, where guessing mid-gap is 26% off. Any that it didn't find in the gap (6) count as at its edge. That passed our mark. The tests of the method as it's run here weren't blind: the calculation, and our rules for which values count, were refined after results on those cases had been seen, though nothing was fitted to them."}, "values": {"host_band_gap_eV": 1.48, "stable_charges": [0, -1, -2], "further_charges_may_be_stable": true, "transition_levels": [{"charges": "0/-1", "above_valence_band_eV": 0.45, "below_conduction_band_eV": 1.03, "doubt": "Its hole may be widely spread, which in so small a cell makes it too deep"}, {"charges": "-1/-2", "above_valence_band_eV": 0.88, "below_conduction_band_eV": 0.6}], "capture_of_a_carrier": {"check_of_the_relaxation_energy": {"method": "r²SCAN in VASP, on its own structures, corrected for each cell's size", "in_the_first_supercell_at_one_k_point_eV": 0.1, "in_128_atoms_with_four_k_points_eV": 0.07, "note": "With those four the defect's level is a partly filled band, which can hide a real Jahn–Teller distortion, so that cell's value may itself be too low."}, "charge_before": -2, "captures": "hole", "zero_phonon_line_eV": 0.88, "relaxation_energy_eV": 0.11, "mean_phonon_energy_meV": 24, "huang_rhys_factor": 4.8, "classical_barrier_to_nonradiative_capture_eV": 1.29, "emission_peak_if_radiative_eV": 0.77, "emission_width_at_300_K_eV": 0.19}}}, "DD-RSH-CAM": {"method": {"name": "DD-RSH-CAM supercell at one k-point, with the atoms relaxed from where r²SCAN left them after a search in PBEsol, and corrected for its size, with r²SCAN's changes of energy in a larger supercell of 128 atoms at four k-points", "program": "Our DFT code, after the semilocal runs in VASP 6.6.1, with our own scripts for the search, the relaxations and the size correction", "known_error": "As it's run here, against 31 measured levels of 4d and 5d metals on a site (21 in Si or Ge), this method was 0.17 eV off on average, or 13% of the gap (32% at worst), and mostly too high, where guessing mid-gap is 25% off. Any that it didn't find in the gap (6) count as at its edge. That passed our mark. It gave no value for 2 more. The tests of the method as it's run here weren't blind: the calculation, and our rules for which values count, were refined after results on those cases had been seen, though nothing was fitted to them."}, "values": {"host_band_gap_eV": 1.71, "stable_charges": null, "transition_levels": [{"charges": "+1/0", "above_valence_band_eV": null, "below_conduction_band_eV": null}, {"charges": "0/-1", "above_valence_band_eV": 0.49, "below_conduction_band_eV": 1.21, "doubt": "One of its states may have a widely spread carrier, so it is less sure"}, {"charges": "-1/-2", "above_valence_band_eV": 0.91, "below_conduction_band_eV": 0.8}], "capture_of_a_carrier": {"check_of_the_relaxation_energy": {"method": "r²SCAN in VASP, on its own structures, corrected for each cell's size", "in_the_first_supercell_at_one_k_point_eV": 0.1, "in_128_atoms_with_four_k_points_eV": 0.07, "note": "With those four the defect's level is a partly filled band, which can hide a real Jahn–Teller distortion, so that cell's value may itself be too low."}, "charge_before": -2, "captures": "hole", "zero_phonon_line_eV": 0.91, "relaxation_energy_eV": 0.12, "mean_phonon_energy_meV": 24, "huang_rhys_factor": 4.8, "classical_barrier_to_nonradiative_capture_eV": 1.37, "emission_peak_if_radiative_eV": 0.8, "emission_width_at_300_K_eV": 0.19}}}}, "agreement": "The functionals r²SCAN and HSE06 agree that this defect can turn negative (an acceptor level), and that it is stable at a charge of 0, −1 and −2. A level counts here however deep it is, and needn't dope the crystal. Further charges may be stable in each. The defect has no settled list of charges in DD-RSH-CAM. Of the levels that can be compared, (−1/−2) differs most: r²SCAN, HSE06 and DD-RSH-CAM put it 64%, 59% and 53% of the way up their gaps, and differ by 11% of the gap. Levels that aren't settled in r²SCAN and DD-RSH-CAM are left out of this comparison, and may differ more. These results aren't independent: the hybrids start from r²SCAN's structures and spins, or from each other's, and try no other charge, and r²SCAN takes HSE06's band edges.", "formation_energy_from_the_elements_in_mid_gap": {"about": "The guest comes from its element at 0 K, and any atom that it replaces returns to its own, so no compound limits their chemical potentials. The Fermi level is in the middle of HSE06's gap, and each method has its own lowest charge there. The elements have r²SCAN's structures and magnetic orders in each method, but for weak moments and moves worth under 0.05 eV, and any change that r²SCAN found in a larger supercell is added in each. Unless it's noted otherwise, the r²SCAN and rev-vdW-DF2 values are VASP's, shifted by our DFT code's difference from it on single points in r²SCAN. The HSE06 value comes from the same code and supercells as its levels, with no dispersion forces. The rev-vdW-DF2 value comes from single points in VASP on r²SCAN's structures and spins, at each charge within 0.5 eV of the lowest in r²SCAN. HSE06's and rev-vdW-DF2's formation energies haven't been checked against measurements.", "r²SCAN": {"program": "VASP, shifted towards our DFT code", "charge": -1, "energy_eV": 2.48}, "HSE06": {"program": "our DFT code", "charge": -1, "energy_eV": 2.59, "by_charge_with_fermi_level_at_valence_band_top_eV": {"0": 2.88, "−1": 3.34, "−2": 4.22}}, "rev-vdW-DF2": {"program": "VASP, shifted towards our DFT code", "charge": -1, "energy_eV": 2.32}, "agreement": {"on_the_sign": "they agree", "spread_eV": 0.27, "spread_as_percent_of_the_mean_size": 11}}, "explaining_quantities": {"about": "These are for the first supercell, and the charges that came out stable, except those whose energy is only an estimate. Each functional relaxes from the last one's structure, and stops once it's predicted to gain under 8 meV more (16 in r²SCAN, after its first step), so distances may be a few hundredths of an Å off its own minimum, or still the last one's. One k-point can split bonds that should be equal, by as much as 6% for a soft centre in a narrow gap, and so a splitting of that size doesn't show a real distortion. A guest's move off its site may be false too. Orbitals are Kohn–Sham ones at the supercell's one k-point, which misses the band edges, and count from that functional's own valence-band top with no correction for the cell's charge, so they aren't transition levels. The nearest atoms needn't all be bonded.", "host_band_edges_on_r²SCAN's_structure_with_the_mean_potentials_aligned": {"r²SCAN": {"valence_band_top_eV": 0.0, "conduction_band_bottom_eV": 1.06}, "HSE06": {"valence_band_top_eV": -0.17, "conduction_band_bottom_eV": 1.31}}, "host_static_permittivity_in_r²SCAN_principal_values": [13.1, 13.1, 13.1], "r²SCAN": {"moments_and_shares": "within VASP's atomic spheres", "nearest_atoms_of_the_replaced_atom_Å": {"As": [2.45, 2.45, 2.45, 2.45]}, "by_charge": {"0": {"is_settled": false, "nearest_atoms_Å": {"As": [2.47, 2.52, 2.52, 2.52]}, "guest_off_its_site_Å": 0.06, "largest_move_of_a_host_atom_Å": 0.08, "the_cell's_moment_μB": 2, "moment_on_the_guest_μB": 0.26, "highest_filled_orbital": {"eV": 0.08, "percent_on_the_guest": 14}, "lowest_empty_orbital": {"eV": 0.4, "percent_on_the_guest": 23}}, "-1": {"nearest_atoms_Å": {"As": [2.48, 2.5, 2.5, 2.53]}, "guest_off_its_site_Å": 0.05, "largest_move_of_a_host_atom_Å": 0.08, "the_cell's_moment_μB": 1, "moment_on_the_guest_μB": 0.15, "highest_filled_orbital": {"eV": 0.33, "percent_on_the_guest": 23}, "lowest_empty_orbital": {"eV": 0.52, "percent_on_the_guest": 25}}, "-2": {"nearest_atoms_Å": {"As": [2.47, 2.5, 2.5, 2.5]}, "guest_off_its_site_Å": 0.04, "largest_move_of_a_host_atom_Å": 0.05, "the_cell's_moment_μB": 0, "highest_filled_orbital": {"eV": 0.48, "percent_on_the_guest": 26}, "lowest_empty_orbital": {"eV": 1.62, "percent_on_the_guest": 0}}}}, "HSE06": {"moments_and_shares": "Hirshfeld's and Voronoi's, in our DFT code", "nearest_atoms_of_the_replaced_atom_Å": {"As": [2.45, 2.45, 2.45, 2.45]}, "by_charge": {"+1": {"is_settled": false, "nearest_atoms_Å": {"As": [2.46, 2.51, 2.52, 2.52]}, "guest_off_its_site_Å": 0.06, "largest_move_of_a_host_atom_Å": 0.09, "the_cell's_moment_μB": 1, "moment_on_the_guest_μB": 0.18, "highest_filled_orbital": {"eV": -0.02, "percent_on_the_guest": 8}, "lowest_empty_orbital": {"eV": 0.35, "percent_on_the_guest": 12}}, "0": {"no_atom_moved_in_this_functional": true, "nearest_atoms_Å": {"As": [2.47, 2.52, 2.52, 2.52]}, "guest_off_its_site_Å": 0.06, "largest_move_of_a_host_atom_Å": 0.08, "the_cell's_moment_μB": 2, "moment_on_the_guest_μB": 0.35, "highest_filled_orbital": {"eV": 0.02, "percent_on_the_guest": 8}, "lowest_empty_orbital": {"eV": 0.66, "percent_on_the_guest": 17}}, "-1": {"no_atom_moved_in_this_functional": true, "nearest_atoms_Å": {"As": [2.48, 2.5, 2.5, 2.53]}, "guest_off_its_site_Å": 0.05, "largest_move_of_a_host_atom_Å": 0.08, "the_cell's_moment_μB": 1, "moment_on_the_guest_μB": 0.2, "highest_filled_orbital": {"eV": 0.27, "percent_on_the_guest": 15}, "lowest_empty_orbital": {"eV": 0.79, "percent_on_the_guest": 19}}, "-2": {"no_atom_moved_in_this_functional": true, "nearest_atoms_Å": {"As": [2.47, 2.5, 2.5, 2.5]}, "guest_off_its_site_Å": 0.04, "largest_move_of_a_host_atom_Å": 0.05, "the_cell's_moment_μB": 0, "highest_filled_orbital": {"eV": 0.41, "percent_on_the_guest": 18}, "lowest_empty_orbital": {"eV": 2.04, "percent_on_the_guest": 0}}}}, "DD-RSH-CAM": {"moments_and_shares": "Hirshfeld's and Voronoi's, in our DFT code", "nearest_atoms_of_the_replaced_atom_Å": {"As": [2.44, 2.44, 2.44, 2.44]}, "by_charge": {"+1": {"is_settled": false, "nearest_atoms_Å": {"As": [2.47, 2.52, 2.52, 2.52]}, "guest_off_its_site_Å": 0.05, "largest_move_of_a_host_atom_Å": 0.1, "the_cell's_moment_μB": 1, "moment_on_the_guest_μB": 0.17, "highest_filled_orbital": {"eV": -0.02, "percent_on_the_guest": 8}, "lowest_empty_orbital": {"eV": 0.45, "percent_on_the_guest": 11}}, "0": {"is_settled": false, "nearest_atoms_Å": {"As": [2.48, 2.53, 2.53, 2.53]}, "guest_off_its_site_Å": 0.06, "largest_move_of_a_host_atom_Å": 0.1, "the_cell's_moment_μB": 2, "moment_on_the_guest_μB": 0.33, "highest_filled_orbital": {"eV": 0.02, "percent_on_the_guest": 8}, "lowest_empty_orbital": {"eV": 0.74, "percent_on_the_guest": 16}}, "-1": {"is_settled": false, "nearest_atoms_Å": {"As": [2.49, 2.5, 2.5, 2.53]}, "guest_off_its_site_Å": 0.05, "largest_move_of_a_host_atom_Å": 0.09, "the_cell's_moment_μB": 1, "moment_on_the_guest_μB": 0.18, "highest_filled_orbital": {"eV": 0.27, "percent_on_the_guest": 14}, "lowest_empty_orbital": {"eV": 0.87, "percent_on_the_guest": 17}}, "-2": {"is_settled": false, "nearest_atoms_Å": {"As": [2.47, 2.5, 2.5, 2.5]}, "guest_off_its_site_Å": 0.04, "largest_move_of_a_host_atom_Å": 0.07, "the_cell's_moment_μB": 0, "highest_filled_orbital": {"eV": 0.4, "percent_on_the_guest": 16}, "lowest_empty_orbital": {"eV": 2.15, "percent_on_the_guest": 0}}}}}, "structure": {"host": {"relaxed_in": "r²SCAN", "relaxed_by": "our DFT code", "cell": {"a": 11.34}, "sites": [["Ga", "4a", 0, 0, 0], ["Ga", "24g", 0.0002, 0.25, 0.25], ["Al", "4b", 0.5, 0.5, 0.5], ["As", "16e", 0.3751, 0.3751, 0.3751], ["As", "16e", 0.875, 0.875, 0.875]], "starting_structure": "an ordered model of a disordered alloy, made by putting other elements into a structure from the Materials Project or the Crystallography Open Database and relaxing it with the learned potential PET-OMat"}, "defect_in_r²SCAN": {"supercell_vectors_Å": [[0.0, 11.34, 0.0], [-11.34, 0.0, 0.0], [0.0, 0.0, 11.34]], "the_16_nearest_atoms_from_the_guest_by_charge_Å": {"0, not settled": [["As", 1.43, 1.43, -1.43], ["As", -1.49, -1.49, -1.38], ["As", -1.49, 1.38, 1.49], ["As", 1.38, -1.49, 1.49], ["Ga", 0.01, 2.82, -2.81], ["Ga", 2.82, 0.01, -2.81], ["Ga", 2.82, 2.82, -0.01], ["Ga", 2.8, -2.86, 0.02], ["Ga", -2.86, 2.8, 0.02], ["Ga", -2.86, -0.02, -2.8], ["Ga", -0.02, -2.86, -2.8], ["Ga", 2.8, -0.02, 2.86], ["Ga", -0.02, 2.8, 2.86], ["Ga", -2.88, -2.88, 0.03], ["Ga", -0.03, -2.88, 2.88], ["Ga", -2.88, -0.03, 2.88]], "-1": [["As", 1.41, 1.41, -1.47], ["As", 1.4, -1.52, 1.39], ["As", -1.52, 1.4, 1.4], ["As", -1.48, -1.47, -1.42], ["Ga", 2.79, -0.06, 2.79], ["Ga", -0.06, 2.79, 2.79], ["Ga", 2.8, 2.8, -0.06], ["Ga", 0.01, 2.81, -2.85], ["Ga", 2.81, 0.01, -2.85], ["Ga", -0.03, -2.85, -2.83], ["Ga", -2.85, -0.03, -2.83], ["Ga", 0.01, -2.87, 2.82], ["Ga", -2.87, 0.0, 2.82], ["Ga", -2.89, 2.83, 0.01], ["Ga", 2.83, -2.89, 0.01], ["Ga", -2.87, -2.87, -0.02]], "-2": [["As", 1.42, 1.42, -1.43], ["As", 1.42, -1.45, 1.45], ["As", -1.45, 1.42, 1.45], ["As", -1.45, -1.45, -1.43], ["Ga", 2.81, 2.81, -0.03], ["Ga", 2.81, 0.03, -2.82], ["Ga", 0.03, 2.81, -2.82], ["Ga", 2.81, -0.06, 2.84], ["Ga", -0.07, 2.82, 2.84], ["Ga", 2.81, -2.85, 0.06], ["Ga", -2.85, 2.82, 0.06], ["Ga", -0.07, -2.85, -2.82], ["Ga", -2.85, -0.06, -2.82], ["Ga", 0.03, -2.84, 2.84], ["Ga", -2.84, 0.04, 2.84], ["Ga", -2.84, -2.84, -0.04]]}}}, "notes": {"on all the methods": ["Charges from +2 to −2 were calculated, in a supercell of 64 atoms whose images lie 11.3 Å apart. There, at one mean-value k-point, away from Γ, VASP relaxed 37 defect structures with PBEsol, and then, with r²SCAN, the best at each charge that the defect held. A relaxation stops, often at its first step in the second functional, once it is predicted to gain under 4 meV more in the first or 8 meV in the second (16 after its first step), and that gain is counted. One that runs out of steps may have up to 50 meV left. The size correction (after Kumagai and Oba) uses a static permittivity of 13.1. Of the structures in PBEsol, 20 began from random distortions, at charges of +2, +1, 0, −1 and −2. Where PBEsol left other forms near the best there, the lowest few were relaxed in r²SCAN too. That stage found no clearly lower state that is counted.", "An electron that might trap itself beside it wasn't sought.", "Only the nearest neighbours are listed, so longer bonds may be left out.", "Every value leaves out spin–orbit coupling, which in r²SCAN narrows the host's gap by 0.10 eV (10%). It is strong in the 5d shell of Au, so any level or spin that involves that shell is less sure.", "The host was relaxed with its symmetry kept. On a coarser k-mesh that both codes took, VASP's gap with the supercell's PAW files differs from our DFT code's in HSE06 by −0.015 eV (−1.0%), and in DD-RSH-CAM by −0.066 eV (−3.8%). The conduction-band bottom is set by our DFT code's gap, so depths below it from VASP's cells would change by as much against VASP's own.", "DD-RSH-CAM's share of exact exchange comes from the electronic permittivity in r²SCAN, and wasn't made self-consistent. Fitted to the screening in the random-phase approximation on r²SCAN's bands, its inverse range is 1.20 Å⁻¹.", "The search can still miss a lower structure. In 91 settled defects of a random sample, twelve further random starting structures at each charge that they held lowered the least energy at some Fermi level by over 0.1 eV in 11, in r²SCAN's first supercell. The median of those falls was 0.4 eV (17% of the gap), and the largest 1.9 eV. Counting unstable charges too, 27 of 424 states fell by over 0.1 eV. This record's values include no such further random structures.", "To scale any error here, 0.1 eV is 6.7% of this crystal's gap in HSE06. The tests and other runs of ours that the methods' notes cite mostly used earlier builds of the programs."], "on r²SCAN": ["Aligned by the mean electrostatic potential, HSE06's valence-band top lies 0.17 eV below r²SCAN's, and its conduction-band bottom 0.25 eV above r²SCAN's, whose gap is 1.06 eV with the supercell's settings. Unless it is said below, a deep level stays put while those edges move, so its depth changes by that edge's shift.", "With r²SCAN, VASP also relaxed the states that are stable or nearly so in a larger supercell, of 128 atoms whose images lie 16.0 Å apart, and corrected them likewise. That changed their energies by +0.25 eV at +2, +0.16 eV at +1, +0.15 eV at 0, +0.05 eV at −1 and +0.05 eV at −2. In that cell they and the perfect crystal were last relaxed with four k-points in place of one, which by itself changed their energies by up to 0.05 eV, except that a state with a trapped or a widely spread carrier kept one, and takes that change from a state without it. The results include those changes, while the structures and the relaxation that follows a capture are the first cell's. Any other charge takes the change of the nearest one that was repeated. Counting from the valence-band top, the first cell alone gave (0/−1) at 0.27 eV; (−1/−2) at 0.95 eV. Not all of that is settled.", "At a charge of 0 the hole has a wide orbital made of the band's own states, so that hole's energy is counted from the valence-band top, and moves with it from r²SCAN to HSE06. It isn't clear whether one of its orbitals shifts with a band edge from r²SCAN to HSE06, which leaves its acceptor level (between 0.18 and 0.52 eV above the valence-band top) unsettled.", "At a charge of 0, with two unpaired electrons and 57% of the atoms' spin on one Au and three As, it has 4 As at 2.47 to 2.52 Å, where Al had 4 As at 2.45 Å. At a charge of −1, with one unpaired electron and 47% of the atoms' spin on one Au and one As, it has 4 As at 2.48 to 2.53 Å, where Al had 4 As at 2.45 Å. At a charge of −2, it has 4 As at 2.47 to 2.50 Å, where Al had 4 As at 2.45 Å.", "These energies put the crystal 2 meV per atom above its competing phases of other formulas, which is within the functional's error, so it is taken as level with them, which narrows the chemical potentials' range or fixes them.", "At a charge of −2 the defect can capture a hole from the valence-band top, which frees 0.94 eV. The atoms then move, by 1.6 amu^½ Å in mass-weighted distance, and give 0.10 eV to phonons, so the emission peaks at 0.84 eV. Of that relaxation, 0.02 eV is the correction for the cell's size, mostly for the ions' polarisation beyond it. The motion and its forces are only those within the cell. They relax too little within the cell for the phonons' energy to be told from noise, but by a classical estimate the band is 0.17 eV wide at half its height at 300 K. As it came, that energy is 23 meV, for a Huang–Rhys factor of 4.2, which is only for information. The two states' parabolas cross 1.8 eV up, which is the classical barrier to capture without light. Any error in HSE06's gap passes into these energies. This isn't the light of a transition within Au's own d or f shells, which wasn't calculated. With so little relaxation the barrier can't be told from noise either. In our tests of an earlier version of this method in GaN, emission peaks were 0.15 to 0.9 eV too low, or 4 to 26% of its gap.", "Where Au has a partly filled d or f shell, its levels are less sure, since r²SCAN misplaces such a shell.", "These further numbers aren't settled. A state at a charge of +1 isn't counted, since a carrier is too loosely held for this method to be trusted on its energy. If it is counted, then by r²SCAN's own states, at +2, +1, 0, −1 and −2, (+1/0) lies 0.04 eV above the valence-band top. A carrier in a wide orbital is counted from its band edge there, and moves with it from r²SCAN to HSE06. The energy of so spread a hole depends on the cell. At its one k-point, the perfect crystal's highest filled level lies 0.19 eV below the valence-band top.", "These numbers aren't settled, and are only for information. With the Fermi level at the valence-band top, the formation energy came out at 1.88 eV at a charge of 0. Counted from the valence-band top, the runs put the level (0/−1) at 0.17 eV.", "With the Fermi level at the valence-band top, the formation energy is 2.09 eV at a charge of +2. By these runs that charge is never stable, and in a larger cell the defect may not keep it.", "The chemical potentials rest on energies at 0 K in r²SCAN, by our DFT code, of the elements, the host and any competing phases, each relaxed within its symmetry and searched for lower magnetic states in small cells. Those phases were picked from lists of known and predicted crystals by earlier calculations and learned potentials' estimates, so one may have been missed. Unmeasured cells that seem to be only the host with a little of the guest weren't counted.", "The potentials depend on a compound of which our lists have no measured structure. If it isn't really so stable, the defect would usually cost less."], "on HSE06": ["Our DFT code then relaxed the perfect cell and six of the defect's structures in HSE06, on the same lattice. The perfect cell's atoms hardly moved. The valence-band top and the gap of 1.48 eV are HSE06's by our DFT code for the crystal's own cell, whose atoms were relaxed likewise, but on a k-mesh and with its symmetry kept. That hardly changed the gap.", "A carrier is widely spread in the hybrid. In so small a cell such a hole's exchange with itself and the size correction tend to make its level too deep, and it may really be shallow. The levels beside a charge of +1 aren't settled.", "A charge of +1 isn't counted, since its last carriers are probably the band's own, which only so small a cell holds near the defect.", "At each structure's end our DFT code searched for a lower electronic state, with the net spin free. The atoms were held in that search, so it can miss a state that is lower only once they have moved. For the states that count it found none more than 0.03 eV lower.", "With r²SCAN, VASP also relaxed the states that are stable or nearly so in a larger supercell, of 128 atoms whose images lie 16.0 Å apart, and corrected them likewise. That changed their energies by +0.25 eV at +2, +0.16 eV at +1, +0.15 eV at 0, +0.05 eV at −1 and +0.05 eV at −2. In that cell they and the perfect crystal were last relaxed with four k-points in place of one, which by itself changed their energies by up to 0.05 eV, except that a state with a trapped or a widely spread carrier kept one, and takes that change from a state without it. HSE06 wasn't run in that cell, and its energies at those charges are given the same changes. Any other charge takes the change of the nearest one that was repeated.", "As the Fermi level rises through the gap, the defect's charge seems to go from +1 to 0, then −1, then −2. (+1/0) isn't settled, and came out 0.08 eV above the valence-band top and 1.40 eV below the conduction-band bottom. (0/−1) lies 0.45 eV above the valence-band top and 1.03 eV below the conduction-band bottom. (−1/−2) lies 0.88 eV above the valence-band top and 0.60 eV below the conduction-band bottom.", "Counting from the valence-band top, the study from r²SCAN's energies, in the same gap, has (0/−1) at 0.18 eV; (−1/−2) at 0.94 eV. Not all of that study's levels are settled.", "At a charge of 0, with two unpaired electrons and 57% of the atoms' spin on one Au and three As, it has 4 As at 2.47 to 2.52 Å, where Al had 4 As at 2.45 Å. At a charge of +1, with one unpaired electron and 54% of the atoms' spin on two As and one Au, it has 4 As at 2.46 to 2.52 Å, where Al had 4 As at 2.45 Å. At a charge of −1, with one unpaired electron and 44% of the atoms' spin on one As and one Au, it has 4 As at 2.48 to 2.53 Å, where Al had 4 As at 2.45 Å. At a charge of −2, it has 4 As at 2.47 to 2.50 Å, where Al had 4 As at 2.45 Å.", "The defect's own relaxation in HSE06 gained 0.01 eV at +2, 0.01 eV at +1, 0.00 eV at 0, 0.00 eV at −1 and 0.00 eV at −2. At a charge of +1 a carrier has a wide orbital, which in so small a cell gains up to 0.09 eV too much by exchange with itself, so it may be bound that much less.", "At a charge of −2 the defect can capture a hole from the valence-band top, which frees 0.88 eV. The atoms then move, by 1.6 amu^½ Å in mass-weighted distance, and give 0.11 eV to phonons, so the emission peaks at 0.77 eV. Of that relaxation, 0.03 eV is the correction for the cell's size, mostly for the ions' polarisation beyond it. The motion and its forces are only those within the cell. By the forces that set off that motion, the phonons' mean energy is 24 meV, and so the Huang–Rhys factor is 4.8. That makes the band 0.12 eV wide at half its height in the cold, and 0.19 eV at 300 K. The two states' parabolas cross 1.3 eV up, which is the classical barrier to capture without light. Any error in HSE06's gap passes into these energies. Stiff modes rule the phonons' mean energy, so the Huang–Rhys factor is a lower bound. This isn't the light of a transition within Au's own d or f shells, which wasn't calculated. This hybrid's light, as it's calculated here, wasn't checked against measurement.", "Where Au has a partly filled d or f shell, its levels are less sure, since its starting structures and spins come from semilocal functionals, and a hybrid too can misplace such a shell."], "on DD-RSH-CAM": ["Our DFT code then relaxed the perfect cell and six of the defect's structures in DD-RSH-CAM, on the same lattice. The perfect cell's atoms moved by up to 0.01 Å, which gained 0.00 eV, and the defect's structures were given the same moves beforehand. The valence-band top and the gap of 1.71 eV are DD-RSH-CAM's by our DFT code for the crystal's own cell, whose atoms were relaxed likewise, but on a k-mesh and with its symmetry kept. That hardly changed the gap. DD-RSH-CAM's share of exact exchange falls from 100% at short range to 9% at long range, which is the inverse of the crystal's electronic permittivity, and is half way between at 0.4 Å.", "A carrier is widely spread in the hybrid. In so small a cell such a hole's exchange with itself and the size correction tend to make its level too deep, and it may really be shallow. The levels beside a charge of +1 aren't settled.", "At each structure's end our DFT code searched for a lower electronic state, with the net spin free. The atoms were held in that search, so it can miss a state that is lower only once they have moved. For the states that count it found none more than 0.03 eV lower.", "With r²SCAN, VASP also relaxed the states that are stable or nearly so in a larger supercell, of 128 atoms whose images lie 16.0 Å apart, and corrected them likewise. That changed their energies by +0.25 eV at +2, +0.16 eV at +1, +0.15 eV at 0, +0.05 eV at −1 and +0.05 eV at −2. In that cell they and the perfect crystal were last relaxed with four k-points in place of one, which by itself changed their energies by up to 0.05 eV, except that a state with a trapped or a widely spread carrier kept one, and takes that change from a state without it. DD-RSH-CAM wasn't run in that cell, and its energies at those charges are given the same changes. Any other charge takes the change of the nearest one that was repeated.", "As the Fermi level rises through the gap, the defect's charge seems to go from +1 to 0, then −1, then −2. (+1/0) isn't settled, and came out 0.14 eV above the valence-band top and 1.57 eV below the conduction-band bottom. (0/−1) lies 0.49 eV above the valence-band top and 1.21 eV below the conduction-band bottom. (−1/−2) lies 0.91 eV above the valence-band top and 0.80 eV below the conduction-band bottom.", "Counting from the valence-band top, the study from r²SCAN's energies, in HSE06's gap of 1.5 eV, has (0/−1) at 0.18 eV; (−1/−2) at 0.94 eV. That puts (0/−1) 1.31 eV and (−1/−2) 0.54 eV below HSE06's conduction-band bottom. Not all of that study's levels are settled.", "At a charge of 0, with two unpaired electrons and 56% of the atoms' spin on one Au and three As, it has 4 As at 2.48 to 2.53 Å, where Al had 4 As at 2.44 Å. At a charge of +1, with one unpaired electron and 54% of the atoms' spin on two As and one Au, it has 4 As at 2.47 to 2.52 Å, where Al had 4 As at 2.44 Å. At a charge of −1, with one unpaired electron and 44% of the atoms' spin on one As and one Au, it has 4 As at 2.49 to 2.53 Å, where Al had 4 As at 2.44 Å. At a charge of −2, it has 4 As at 2.47 to 2.50 Å, where Al had 4 As at 2.44 Å.", "The defect's own relaxation in DD-RSH-CAM gained 0.01 eV at +2, 0.01 eV at +1, 0.01 eV at 0, 0.01 eV at −1 and 0.00 eV at −2. At a charge of +1 a carrier has a wide orbital, which in so small a cell gains up to 0.15 eV too much by exchange with itself, so it may be bound that much less.", "At a charge of −2 the defect can capture a hole from the valence-band top, which frees 0.91 eV. The atoms then move, by 1.9 amu^½ Å in mass-weighted distance, and give 0.12 eV to phonons, so the emission peaks at 0.80 eV. Of that relaxation, 0.03 eV is the correction for the cell's size, mostly for the ions' polarisation beyond it. The motion and its forces are only those within the cell. By the forces that set off that motion, the phonons' mean energy is 24 meV, and so the Huang–Rhys factor is 4.8. That makes the band 0.12 eV wide at half its height in the cold, and 0.19 eV at 300 K. The two states' parabolas cross 1.4 eV up, which is the classical barrier to capture without light. Any error in DD-RSH-CAM's gap passes into these energies. Stiff modes rule the phonons' mean energy, so the Huang–Rhys factor is a lower bound. This isn't the light of a transition within Au's own d or f shells, which wasn't calculated. This hybrid's light, as it's calculated here, wasn't checked against measurement.", "Where Au has a partly filled d or f shell, its levels are less sure, since its starting structures and spins come from semilocal functionals, and a hybrid too can misplace such a shell."]}, "run_times": ["HSE06 single point, with a search for lower states, in our DFT code, 2 runs (64 atoms): 681 to 2,639 s each on 8 vCPUs (Intel Xeon).", "HSE06 relaxation, with a search for lower states, in our DFT code, 7 runs (64 atoms): 155 to 2,534 s each on 8 vCPUs (AMD EPYC, Intel Xeon).", "HSE06 band edges of the host in our DFT code, 2 runs (16 atoms): 21 to 26 s each on 16 vCPUs (AMD EPYC).", "HSE06 relaxation of the host's own cell in our DFT code (16 atoms): 37 s on 16 vCPUs (Intel Xeon).", "DD-RSH-CAM single point, with a search for lower states, in our DFT code, 2 runs (64 atoms): 971 to 2,408 s each on 8 vCPUs (Intel Xeon).", "DD-RSH-CAM relaxation, with a search for lower states, in our DFT code, 7 runs (64 atoms): 463 to 1,338 s each on 8 vCPUs (AMD EPYC, Intel Xeon).", "DD-RSH-CAM band edges of the host in our DFT code, 2 runs (16 atoms): 25 to 32 s each on 16 vCPUs (AMD EPYC).", "DD-RSH-CAM relaxation of the host's own cell in our DFT code (16 atoms): 61 s on 8 vCPUs (AMD EPYC).", "HSE06 single point of a reference in our DFT code, 2 runs (1 atoms): 9 s each on 8 vCPUs (AMD EPYC).", "r²SCAN single point, with a search for lower states, in our DFT code, 4 runs (64 atoms): 89 to 771 s each on 8 vCPUs (Intel Xeon).", "r²SCAN single point of a reference in our DFT code, 2 runs (1 atoms): 3 s each on 8 vCPUs (AMD EPYC)."]}